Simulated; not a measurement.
{"film": "Ni", "face": "Ni(111)", "precursor": "NiCp2", "co_reactants": ["HI", "H2"], "abbreviations": {"CpH": "cyclopentadiene, C5H6", "Cp": "cyclopentadienyl, C5H5"}, "about": "A calculated cycle of thermal atomic layer deposition (ALD), in growth on one face of the film itself, so it says nothing of nucleation on another material. Its values are calculated, and use a measurement only where they say so. The precursor and the process may never have been tried, and volatility wasn't calculated. * marks an adsorbed species, (g) a gas and (s) a solid. Formulas show which atoms are joined, and no multiple bonds.", "caveat": "In rev-vdW-DF2's tests of this slab with Cl, CO and an adatom, a finer k-mesh than the energies' moved an energy of adsorption by up to 0.01 eV (0.8%), a wider cell (where the site was the same) by 0.007 eV (0.4%), and more held layers by 0.01 eV (0.6%), where the percentages are of those energies' mean size. r²SCAN+rVV10 makes the clean slab a stronger magnet than rev-vdW-DF2 does (0.81 μB an atom against 0.65), and can stand apart on it: counted from CH₄ and H₂, it puts a C atom 0.48 eV higher, against at most 0.13 on the pure metals without spin.", "series": ["Thermal ALD on Ni(111) with HI and then H2, in which the metal's precursor changes", "Thermal ALD on Ni(111) from NiCp2, in which the co-reactant changes", "Thermal ALD from NiCp2 and HI and then H2, in which the film or its face changes"], "conditions": "NiCp2 at 10 Pa for 2 s, then HI at 100 Pa for 10 s, then H2 at 100 Pa for 10 s, each followed by 5 s in vacuum.", "method": {"slab": "The slab was cut from the crystal at rev-vdW-DF2's lattice (a = 3.497 Å), and is 6.1 Å thick, with its lowest 50% of atoms held. It's a magnet in rev-vdW-DF2, with up to 0.7 μB on an atom, and the learned potentials that proposed its structures take no spin.", "dft": "Plane-wave PAW DFT in our DFT code. Each adsorbed fragment and each step was calculated alone on a slab about 11 to 14 Å wide. Learned potentials proposed poses and paths, and rev-vdW-DF2 gave the structures and the adsorbates' harmonic vibrations. r²SCAN+rVV10, optB88-vdW and RPBE are single points on those. optB88-vdW is close kin to rev-vdW-DF2, so their agreement shows little. RPBE has no dispersion, and can leave a molecule unbound on those structures, which acts as a false barrier to its landing, so its kinetics means little for bulky precursors.", "network": "The steps were listed by rule: the loss of each ligand, the scissions of small fragments, chosen transfers of H and of ligands, and the ways to volatile products. A step outside that list may be faster. A metal complex or silane that any of our cycles doses is taken only in the pose in which it lands, even where a step makes it on the face. Some have a form that is lower by 0.2 to about 2 eV, so such a step can be far too slow. A larger ligand breaks down only by the one or two routes that a rough search with the learned potential PET-MAD found easiest, and takes H in one order. That choice matters: for one Ru precursor, adding other cycles' carbon fragments cut the growth 7 to 600 times, and the precursor's own deposition thousands of times.", "rates": "Harmonic transition-state theory, on the adsorbates' own modes less a saddle's lowest, with those under 50 cm⁻¹ raised to that, and ideal gases with their full entropy. There's no tunnelling, and equivalent paths count once. Diffusion and a molecule's landing in its adsorbed state are assumed to have no barrier. An atom joins or leaves a solid, with no barrier, as a bare adatom. On a flat face a lone one usually lies well above the solid, so the last ligand may leave more easily at a real step or island. A metal atom can also do so with one of the face's O, as at a kink, and in a further run with one halogen. Either can give etching, which may or may not be real. Where DFT's layers of a compound film's own elements, or of Al or Zn, gather into islands, atoms also pass straight between those and the solids, which can speed etching as well as growth, though a step's values are a lone adatom's. Other atoms first have to leave theirs.", "simulation": "Our own mean-field rate equations, with 15 sites a nm² and nothing fitted to measurements, ran from the clean face for up to 100 cycles. Residues can go on building up for thousands, so even a growth that isn't marked as still changing may later fall, or stop. By-products never return, one with a metal, Si or B but no C or H leaves no faster than its vapour pressure in that functional allows (where it isn't also a reactant, and the calculated solids and 100 Pa of O2 can make it up; RPBE's is often many powers of ten above the others', and can give false etching), and the face keeps its structure. In a cycle, residues stay on top and block the face, and a solid that their chemical potentials favour is only noted. The precursor was also run by itself, on the steps that all its cycles on this face share, and once more with its metal's carbides, nitrides, oxides and phosphides free to grow and one atomic layer of the film within reach. Any carbon of its own can also become graphite, with no barrier, in a third such run, and in no other. In those three its own O, and its N except on a nitride, are crowded as its other fragments are. No other solid has a surface of its own, so the model can miss the growth of an oxide that ends a real window. The cycles ended sooner only where they repeated exactly, or were very slow to integrate. Any others are marked as still changing if their deposit varied by over 5% plus 0.005 atoms a nm² in the last 30, unless they swing. A swing's mean can depend on the time steps. Bare foreign adatoms that are under 1e-20 a site name no solid, unless the face also holds islands of them, or bare carbon chains.", "crowding": "A fragment's binding weakens as in DFT's layers of it, or of one with the same two or more atoms other than H, and steeply beyond the densest, which a small cell can make too sharp for a large ligand. Any other, and NH3, is raised by the layer's spreading pressure times its van der Waals footprint, and if it's volatile by at most its binding. Any attraction in DFT's layers is left out, unless single atoms gather into islands. A gas with a calculated vapour pressure counts as volatile above 1e-4 Pa, a sharp switch that can itself start or stop the growth. Only this cycle's own layers lend their curves, so another cycle on this face may crowd the same fragment differently. A molecule that may lie on top of the layer takes almost no room, so one that evaporates slowly can pile up past a layer. A metal complex's saddle is raised as its reactants are, and any other by the mean of its two sides. There are no hydrogen bonds between unlike species, so NH3 and H2O are hindered too much. In 5678 of our rev-vdW-DF2 calculations of a fragment or a saddle in a layer of another, made after this rule was chosen, the mean rise was 0.52 eV, and 0.80 eV by this rule, whose mean error was 0.50 eV (77% of the rises' mean size). 40% of those layers were of O, CO, Cl or F, and 75% on pure metals. A full layer can jam, since a step's products need their whole size in it, which can give a false lack of growth. Growth can be very sensitive to those sizes: making one residue 7% smaller cut one cycle's a hundredfold, and giving fragments that differ only in H their own sizes, in place of one, moved some onsets by over 200 K, in several functionals alike. The model also assumes that H crowds only H, that bare metal atoms crowd only each other, that a co-reactant's own O, N, halogen, Si, B, Al or Zn species crowd only each other (but for O beside a halide or oxide precursor), and that all the rest crowd each other. In DFT's layers those groups do crowd each other. The assumption stands in for a real layer's defects and for reactions on top of it, so the groups' amounts can add up to more than a real face holds. One further run has a single group. Where a layer was calculated in two cells, and its lone fragment binds more strongly in the wider one than in the narrower, that gain is left out, as is any smaller repulsion."}, "checks_against_measurements": ["This model missed our pass mark against published processes (70% of each outcome right, and temperatures within 50 K, better than guessing their median and 75% in order). So did an earlier version, whose cases guided its changes. It ran at its own doses, on flat faces, and is fitted to no case, but wasn't built blind to any. Growth counted, self-limited or not, at any temperature that the paper tried, unless one foreign solid stayed favoured. The figures are rev-vdW-DF2's. Its new cases are too few for a pass. Of 6 processes that grew the metal, it grew it in 3, but all of those are just old cases with one more dose. In 6 that grew an oxide or a nitride, it grew no metal, but nothing else either. For 7 precursors, its temperatures of decomposition were a mean 219 K from the published ones (42% of the absolute temperature; +162 K with its sign), or 120 K (23%; +40 K) if their carbon can become graphite, against 85 K for guessing their median. Many of the published ones are only upper bounds, and one is disputed. On the old cases, which are no test of the changes, it grew the metal in 19 of the 24 that did (RPBE in 4, and rev-vdW-DF2 in 2 if every adsorbate crowds every other), and wrongly in 3 of the 11 that didn't. It was off by 78 K (16%; +58 K) in 18 lowest reported temperatures of growth, against 47 K for guessing, and by 267 K (50%; +255 K) in 8 of decomposition, or 126 K (24%; +37 K) with graphite, against 86 K. Temperatures outside 50 to 650 °C count as those ends, and without graphite 9 of the 15 precursors didn't decompose below 650 °C. Most of the processes that grew the metal burn the ligands of Ru, Rh or Ir, and none confirms the model's growth from a chloride, or of a silicide or an aluminide.", "The model also missed our pass mark on published processes for Co, Cu, Ni, Pt, W and four nitrides, with no silicide or aluminide among them. They were listed beforehand, but the model was then changed after runs on closely related cycles, and a few weren't calculated. In rev-vdW-DF2 it grew the metal in 13 of 15 that did (7 if every adsorbate crowds every other, and 4 in RPBE), though two of those were only a Cu precursor's own decomposition. The count stayed at 13 until more of nitrogen's steps were added, which made it 14, but that came after these results had been seen, so the gain is no test. It grew the metal in just 2 of 12 more that had been set aside as poorer tests. It grew a conducting nitride in 2 of 10 that did, and only from 450 °C. Of 28 that gave an oxide, another nitride or nothing, it wrongly grew the conductor in 11 (4 with that crowding), and nothing in 14. With O₂ or O₃ as the only co-reactant, all 12 processes of Co, Cu, Ni and W really gave oxides, but it gave the metal in 7. It was off by a mean 122 K (23% of the absolute temperature; +89 K with its sign) in 11 lowest reported temperatures of growth, most of all on the nitrides, against 79 K for guessing their median. In 11 temperatures of decomposition, many only bounds and none on Cu or Ni, it was off by 264 K (51%; +264 K), or 135 K (26%; +84 K) with graphite, against 66 K. Those figures count as 650 °C the 2 that didn't grow below that, and the 7 that didn't decompose (1 with graphite).", "Against the tabulated enthalpies of 26 whole reactions of 12 precursors (halides, carbonyls and RuO₄), for each molecule of precursor, the mean absolute error was 1.57 eV (47% of the mean size) in rev-vdW-DF2, 1.59 (47%) in r²SCAN+rVV10, 1.94 (57%) in optB88-vdW and 1.76 (52%) in RPBE. Every one was too far uphill in every method, so the methods' spread doesn't show this error. VASP repeated three of them in all but RPBE, and was a further 0.05 to 0.36 eV uphill (2% to 13% of the error). In rev-vdW-DF2, 93 differences between them of over 0.3 eV (5.1 on average) were 15% off, and 95% had the right sign. So rev-vdW-DF2 missed our pass mark (0.5 eV and 15%). For 3 that burn two precursors' ligands, the mean absolute error was 5.53 eV (8.9% of the mean size) in rev-vdW-DF2, 4.46 (7.1%) in r²SCAN+rVV10, 5.67 (9.1%) in optB88-vdW and 4.88 (7.8%) in RPBE. So rev-vdW-DF2 missed our pass mark (the same).", "Against 15 barriers of small molecules on Ru, Rh, Ir and NiAl, derived from measurements (three are those of functionals that match molecular beams, one of them RPBE), the mean absolute error was 0.41 eV (46% of the mean size) in rev-vdW-DF2, 0.50 (55%) in r²SCAN+rVV10, 0.35 (39%) in optB88-vdW and 0.16 (18%) in RPBE. On average rev-vdW-DF2 put the 7 from the gas 0.56 eV (77%) too low, the 5 splittings on the surface 0.29 eV (31%) too low and the 3 recombinations 0.28 eV (22%) too high. In rev-vdW-DF2, 29 differences between them of over 0.2 eV (0.87 on average) were 58% off, and 86% had the right sign. So rev-vdW-DF2 missed our pass mark (0.2 eV and 25%, with differences under 50% off and 85% right in sign). RPBE met it. Trends between faces are barely tested. No measured case had a halogen, a precursor or a large ligand, or was on Mo or a silicide.", "Against 9 binding energies of H, O and small molecules on Ru, Rh and Ir, derived from measurements, the mean absolute error was 0.33 eV (29% of the mean size) in rev-vdW-DF2, 0.49 (43%) in r²SCAN+rVV10, 0.33 (29%) in optB88-vdW and 0.29 (25%) in RPBE. In rev-vdW-DF2, all of them were too strong. RPBE's error is mostly that of NH₃ and two alkanes, which it binds too weakly or not at all. In rev-vdW-DF2, 7 differences between them of over 0.2 eV (0.61 on average) were 25% off, and 100% had the right sign. So rev-vdW-DF2 missed our pass mark (0.2 eV and 25%, with differences under 50% off and 85% right in sign). Trends between faces are barely tested. No measured case had a halogen, a precursor or a large ligand, or was on Mo or a compound."], "this_network": {"fragments": 61, "steps": {"with a saddle": 71, "with no saddle on their lowest proposed path": 1, "with an estimated top": 2, "dropped, since a fragment of theirs falls apart by itself": 2}, "layers": 9}, "how_steps_are_given": "Each functional's list is the reaction energy and the barrier (electronic, in eV), and log10 of the rate constant per second at 200, 300 and 400 °C. All are for the bare face, and count from reactants that lie apart, so crowding changes them. A rate is the constant times each reactant's coverage, and a landing's is for one site at its dose's pressure. The bonds and the prefactor are rev-vdW-DF2's, and the prefactor goes with the electronic barrier at 300 °C. The lists of fastest steps rank only scissions, chosen transfers and desorption, and not additions or most other reverse steps, which may be faster.", "cycle": {"simulation": "rev-vdW-DF2's at 325 °C", "outcome": "self-limited growth", "its last cycle's balance for each Ni atom, to two figures, without traces but with side reactions, which an endless supply of gas can make huge": "1.2 NiCp2(g) + 65000 HI(g) → Ni(s) + 0.2 NiI2(g) + 0.26 CpH(g) + 3.3 C2H4(g) + 32000 H2(g) + 32000 I2(g) + 4 CH4(g) + 1.4 I(g)", "doubt": "For its gases to leave at 325 °C, the model's crowding has to weaken their binding: I2's by at least 2.1 eV and I's by at least 1.4 eV. On a real face they may stay, or react in another way.", "route": "One closed route along that cycle's net flows, for one unit of Ni. Others run beside it, so its net reaction needn't be the balance. On balance this route takes up no HI.", "net": {"reaction": "NiCp2(g) + 5 H2(g) → Ni(s) + 5 C2H4(g)", "electronic energy, and free energy at 200, 300 and 400 °C with each gas at 1 bar, in eV": {"rev-vdW-DF2": [-1.14, -0.53, -0.55, -0.55], "r²SCAN+rVV10": [-0.98, -0.37, -0.39, -0.39], "optB88-vdW": [-1.29, -0.7, -0.7], "RPBE": [-1.82, -1.21, -1.23, -1.23]}, "by_other_methods": {"about": "Enthalpy at 298 K, partly from measurement. The gases and the solid's free atoms are in each method, in Gaussians, with rev-vdW-DF2's vibrations. The atoms condense by their elements' measured enthalpies of sublimation (CRC Handbook, 2000), and a compound forms from its elements in rev-vdW-DF2. It has no spin–orbit coupling, whose lowering of a heavy atom would put deposition further downhill. No rate or simulation uses it. Against the tabulated enthalpies of 12 reductions of gaseous halides and oxides by H₂, the mean absolute error was 0.46 eV (20% of the mean size) in ωB97M-V, 0.55 (23%) in ωB97M(2) and 0.35 (15%) in CCSD(T). So ωB97M-V missed our pass mark (0.5 eV and 15%). On the 26 reactions by which the slabs' methods were checked, the mean absolute error was 0.72 eV (21% of the mean size) in ωB97M-V, 0.85 (25%) in ωB97M(2) and 0.32 (9.4%) in CCSD(T). On the 3 that burn ligands, the mean absolute error was 1.68 eV (2.7% of the mean size) in ωB97M-V, 1.68 (2.7%) in ωB97M(2) and 0.32 (2.1%) in CCSD(T) (on the 1 that gave a value). No scored case had Rh or Ir. The double hybrid ωB97M(2) can break down on Ni and Co complexes: it gives 4.0 eV for Ni(CO)4 → Ni + 4 CO, over twice CCSD(T)'s 1.9. No scored case had Co.", "enthalpy_at_25_°C_eV": {"CCSD(T)": -0.27, "ωB97M-V": -0.91, "ωB97M(2)": 0.11}}}, "doses": [{"dose": "NiCp2", "sum": "NiCp2(g) → Ni(s) + 3/2 CCHCHC* + CHCCHC* + 5/2 H2(g)", "steps": [{"step": "NiCp2(g) → NiCp2*", "rev-vdW-DF2": [-1.74, 0.0, 3.8, 3.7, 3.7], "r²SCAN+rVV10": [-1.64, 0.0, 3.8, 3.7, 3.7], "optB88-vdW": [-1.64, 0.0, 3.8, 3.7, 3.7], "RPBE": [0.05, 0.05, -1.2, -1.0, -0.8]}, {"step": "NiCp2* → Ni(cyclo[CCHCHCHCH])(Cp)* + H*", "rev-vdW-DF2": [-1.88, 0.82, 5.7, 7.0, 7.9], "r²SCAN+rVV10": [-1.97, 0.91, 4.8, 6.2, 7.3], "optB88-vdW": [-1.82, 0.93, 4.6, 6.1, 7.1], "RPBE": [-1.21, 1.05, 3.4, 5.0, 6.2], "bonds_at_the_saddle": "C–H 1.69 Å", "log10_prefactor": 14.2}, {"step": "Ni(cyclo[CCHCHCHCH])(Cp)* → Ni(Cp)* + cyclo[CCHCHCHCH]*", "note": "Its lowest proposed path only rose, with no saddle, so the barrier is a lower bound for that path.", "rev-vdW-DF2": [0.74, 0.83, 4.6, 6.0, 7.0], "r²SCAN+rVV10": [0.87, 0.87, 4.3, 5.7, 6.7], "optB88-vdW": [0.69, 0.88, 4.1, 5.6, 6.6], "RPBE": [0.42, 1.25, 0.1, 2.3, 3.8], "log10_prefactor": 13.3}, {"step": "Ni(Cp)* → Ni* + (Cp)*", "rev-vdW-DF2": [0.13, 0.41, 8.2, 8.8, 9.2], "r²SCAN+rVV10": [0.18, 0.49, 7.2, 8.0, 8.6], "optB88-vdW": [0.22, 0.5, 7.1, 7.9, 8.5], "RPBE": [0.79, 1.14, 0.3, 2.3, 3.7], "bonds_at_the_saddle": "Ni–C 2.63 Å", "log10_prefactor": 12.3}, {"step": "(Cp)* → CHCHCHCHCH*", "rev-vdW-DF2": [0.52, 0.9, 3.6, 5.2, 6.3], "r²SCAN+rVV10": [0.49, 0.91, 3.6, 5.1, 6.3], "optB88-vdW": [0.61, 0.97, 2.9, 4.6, 5.8], "RPBE": [0.7, 1.02, 2.4, 4.2, 5.4], "bonds_at_the_saddle": "C–C 2.04 Å", "log10_prefactor": 13.2}, {"step": "cyclo[CCHCHCHCH]* → CHCHCHCHC*", "rev-vdW-DF2": [-0.25, 0.58, 7.0, 8.0, 8.7], "r²SCAN+rVV10": [-0.37, 0.61, 6.7, 7.7, 8.5], "optB88-vdW": [-0.23, 0.65, 6.2, 7.4, 8.2], "RPBE": [-0.17, 0.7, 5.7, 6.9, 7.8], "bonds_at_the_saddle": "C–C 1.92 Å", "log10_prefactor": 13.1}, {"step": "CHCHCHCHCH* → CHCHCCHCH* + H*", "rev-vdW-DF2": [-0.2, 0.35, 10.6, 11.0, 11.4], "r²SCAN+rVV10": [-0.29, 0.24, 11.8, 12.1, 12.2], "optB88-vdW": [-0.19, 0.39, 10.2, 10.7, 11.1], "RPBE": [-0.16, 0.39, 10.1, 10.7, 11.1], "bonds_at_the_saddle": "C–H 1.65 Å", "log10_prefactor": 14.1}, {"step": "CHCHCCHCH* → CHCHCCHC* + H*", "rev-vdW-DF2": [0.1, 0.72, 6.6, 7.8, 8.6], "r²SCAN+rVV10": [0.14, 0.75, 6.3, 7.5, 8.4], "optB88-vdW": [0.15, 0.77, 6.0, 7.3, 8.2], "RPBE": [0.17, 0.8, 5.7, 7.0, 7.9], "bonds_at_the_saddle": "C–H 1.79 Å", "log10_prefactor": 14.1}, {"step": "CHCHCHCHC* → CHCCHCHC* + H*", "rev-vdW-DF2": [-0.28, 0.75, 6.7, 7.9, 8.8], "r²SCAN+rVV10": [-0.09, 0.98, 4.2, 5.9, 7.0], "optB88-vdW": [-0.24, 0.76, 6.6, 7.8, 8.6], "RPBE": [-0.29, 0.72, 7.0, 8.2, 9.0], "bonds_at_the_saddle": "C–H 1.52 Å", "log10_prefactor": 14.5}, {"step": "CHCCHCHC* → CCHCHC* + CH*", "rev-vdW-DF2": [0.39, 1.11, 1.4, 3.4, 4.8], "r²SCAN+rVV10": [0.41, 1.06, 1.9, 3.8, 5.2], "optB88-vdW": [0.43, 1.18, 0.7, 2.8, 4.3], "RPBE": [0.55, 1.32, -0.8, 1.6, 3.3], "bonds_at_the_saddle": "C–C 1.93 Å", "log10_prefactor": 13.2}, {"step": "CHCHCCHC* → CCHCCHC* + H*", "rev-vdW-DF2": [0.12, 0.75, 6.4, 7.6, 8.4], "r²SCAN+rVV10": [0.19, 0.8, 5.8, 7.1, 8.0], "optB88-vdW": [0.17, 0.81, 5.8, 7.1, 8.0], "RPBE": [0.2, 0.84, 5.4, 6.8, 7.8], "bonds_at_the_saddle": "C–H 1.80 Å", "log10_prefactor": 14.2}, {"step": "CCHCCHC* → CCHC* + CHC*", "rev-vdW-DF2": [0.48, 1.47, -1.6, 1.1, 3.0], "r²SCAN+rVV10": [0.52, 1.54, -2.3, 0.5, 2.5], "optB88-vdW": [0.52, 1.48, -1.6, 1.1, 2.9], "RPBE": [0.51, 1.53, -2.2, 0.6, 2.6], "bonds_at_the_saddle": "C–C 2.15 Å", "log10_prefactor": 14.0}, {"step": "CCHC* + CH* → CHCCHC*", "rev-vdW-DF2": [-0.42, 0.84, 4.1, 5.7, 6.8], "r²SCAN+rVV10": [-0.58, 0.83, 4.2, 5.8, 6.9], "optB88-vdW": [-0.39, 0.88, 3.7, 5.4, 6.5], "RPBE": [-0.42, 0.87, 3.8, 5.5, 6.6], "bonds_at_the_saddle": "C–C 1.93 Å", "log10_prefactor": 13.1}, {"step": "2 CHC* → CCHCHC*", "times": "1/2", "rev-vdW-DF2": [-0.29, 1.1, 1.1, 3.2, 4.6], "r²SCAN+rVV10": [-0.21, 1.11, 1.0, 3.1, 4.5], "optB88-vdW": [-0.34, 1.11, 1.0, 3.1, 4.6], "RPBE": [-0.37, 1.12, 0.9, 3.0, 4.5], "bonds_at_the_saddle": "C–C 1.98 Å", "log10_prefactor": 12.8}, {"step": "2 H* → H2*, with no saddle by assumption", "times": "5/2", "note": "Many starts of H2* fell apart as they relaxed on the learned potential PET-MAD, so the simulation lets it split and rejoin with no saddle, beside any path that has one. DFT didn't test that.", "reaction_energy_eV": {"rev-vdW-DF2": 0.82, "r²SCAN+rVV10": 0.85, "optB88-vdW": 0.79, "RPBE": 0.76}}, {"step": "H2* → H2(g)", "times": "5/2", "rev-vdW-DF2": [0.26, 0.26, 11.8, 12.2, 12.4], "r²SCAN+rVV10": [0.35, 0.35, 10.9, 11.4, 11.7], "optB88-vdW": [0.2, 0.2, 12.5, 12.7, 12.9], "RPBE": [0.0, 0.0, 13.0, 13.1, 13.1], "log10_prefactor": 14.4}, {"step": "Ni* → Ni(s)", "reaction_energy_eV": {"rev-vdW-DF2": -1.17, "r²SCAN+rVV10": -1.26, "optB88-vdW": -1.11, "RPBE": -1.05}}]}, {"dose": "H2", "sum": "3/2 CCHCHC* + CHCCHC* + 15/2 H2(g) → 5 C2H4(g)", "steps": [{"step": "H2(g) → H2*", "times": "15/2", "rev-vdW-DF2": [-0.26, 0.0, 5.8, 5.7, 5.7], "r²SCAN+rVV10": [-0.35, 0.0, 5.8, 5.7, 5.7], "optB88-vdW": [-0.2, 0.0, 5.8, 5.7, 5.7], "RPBE": [0.0, 0.0, 4.2, 4.4, 4.5]}, {"step": "H2* → 2 H*, with no saddle by assumption", "times": "15/2", "note": "Many starts of H2* fell apart as they relaxed on the learned potential PET-MAD, so the simulation lets it split and rejoin with no saddle, beside any path that has one. DFT didn't test that.", "reaction_energy_eV": {"rev-vdW-DF2": -0.82, "r²SCAN+rVV10": -0.85, "optB88-vdW": -0.79, "RPBE": -0.76}}, {"step": "CCHCHC* → 2 CHC*", "times": "5/2", "rev-vdW-DF2": [0.29, 1.38, -0.5, 2.0, 3.8], "r²SCAN+rVV10": [0.21, 1.32, 0.2, 2.5, 4.2], "optB88-vdW": [0.34, 1.45, -1.2, 1.4, 3.3], "RPBE": [0.37, 1.49, -1.6, 1.1, 3.0], "bonds_at_the_saddle": "C–C 1.98 Å", "log10_prefactor": 14.2}, {"step": "CHCCHC* + H* → CH2CCHC*", "rev-vdW-DF2": [0.27, 0.85, 4.1, 5.7, 6.9], "r²SCAN+rVV10": [0.3, 0.83, 4.4, 6.0, 7.0], "optB88-vdW": [0.14, 0.87, 3.9, 5.6, 6.7], "RPBE": [0.12, 0.83, 4.4, 6.0, 7.0], "bonds_at_the_saddle": "C–H 1.36 Å", "log10_prefactor": 13.2}, {"step": "CH2CCHC* + H* → CH3CCHC*", "rev-vdW-DF2": [0.09, 0.52, 7.6, 8.6, 9.3], "r²SCAN+rVV10": [0.1, 0.52, 7.7, 8.7, 9.4], "optB88-vdW": [0.03, 0.56, 7.3, 8.3, 9.1], "RPBE": [-0.1, 0.51, 7.8, 8.8, 9.5], "bonds_at_the_saddle": "C–H 1.56 Å", "log10_prefactor": 13.2}, {"step": "CH3CCHC* + H* → CH3CHCHC*", "rev-vdW-DF2": [-0.01, 0.55, 7.5, 8.6, 9.3], "r²SCAN+rVV10": [0.07, 0.54, 7.6, 8.7, 9.4], "optB88-vdW": [-0.1, 0.56, 7.4, 8.5, 9.2], "RPBE": [-0.2, 0.52, 7.9, 8.9, 9.5], "bonds_at_the_saddle": "C–H 1.64 Å", "log10_prefactor": 13.4}, {"step": "CH3CHCHC* → CH2CHCHC* + H*", "rev-vdW-DF2": [-0.34, 0.42, 9.1, 9.7, 10.1], "r²SCAN+rVV10": [-0.47, 0.35, 9.8, 10.3, 10.6], "optB88-vdW": [-0.24, 0.53, 8.0, 8.7, 9.3], "RPBE": [-0.06, 0.62, 7.0, 8.0, 8.6], "bonds_at_the_saddle": "C–H 1.34 Å", "log10_prefactor": 13.4}, {"step": "CH2CHCHC* → CHCHCHC* + H*", "rev-vdW-DF2": [0.0, 0.65, 7.4, 8.4, 9.1], "r²SCAN+rVV10": [-0.06, 0.63, 7.6, 8.6, 9.2], "optB88-vdW": [0.1, 0.74, 6.5, 7.7, 8.5], "RPBE": [0.16, 0.76, 6.3, 7.5, 8.3], "bonds_at_the_saddle": "C–H 1.64 Å", "log10_prefactor": 14.1}, {"step": "CHCHCHC* → CCHCHC* + H*", "rev-vdW-DF2": [-0.07, 0.52, 8.8, 9.6, 10.2], "r²SCAN+rVV10": [-0.01, 0.53, 8.8, 9.6, 10.2], "optB88-vdW": [-0.05, 0.57, 8.3, 9.2, 9.9], "RPBE": [-0.03, 0.59, 8.2, 9.1, 9.7], "bonds_at_the_saddle": "C–H 1.60 Å", "log10_prefactor": 14.2}, {"step": "CHC* + H* → C2H2*", "times": "5", "rev-vdW-DF2": [-0.31, 0.82, 5.1, 6.6, 7.7], "r²SCAN+rVV10": [-0.29, 0.84, 4.9, 6.5, 7.6], "optB88-vdW": [-0.34, 0.83, 4.9, 6.5, 7.6], "RPBE": [-0.39, 0.85, 4.8, 6.3, 7.5], "bonds_at_the_saddle": "C–H 1.77 Å", "log10_prefactor": 13.8}, {"step": "C2H2* + H* → CH2CH*", "times": "5", "rev-vdW-DF2": [0.93, 3.0, 4.7, 6.0], "r²SCAN+rVV10": [0.66, 0.91, 3.1, 4.8, 6.0], "optB88-vdW": [0.59, 0.93, 3.0, 4.7, 6.0], "RPBE": [0.53, 0.88, 3.4, 5.1, 6.3], "bonds_at_the_saddle": "C–H 1.27 Å", "log10_prefactor": 12.9}, {"step": "CH2CH* + H* → C2H4*", "times": "5", "rev-vdW-DF2": [-0.02, 0.58, 7.2, 8.3, 9.1], "r²SCAN+rVV10": [-0.04, 0.58, 7.2, 8.4, 9.1], "optB88-vdW": [-0.08, 0.58, 7.1, 8.3, 9.1], "RPBE": [-0.13, 0.57, 7.3, 8.4, 9.2], "bonds_at_the_saddle": "C–H 1.75 Å", "log10_prefactor": 13.4}, {"step": "C2H4* → C2H4(g)", "times": "5", "rev-vdW-DF2": [1.1, 1.1, 5.0, 7.0, 8.3], "r²SCAN+rVV10": [1.29, 1.29, 3.0, 5.3, 6.9], "optB88-vdW": [1.01, 1.01, 5.9, 7.8, 9.0], "RPBE": [0.24, 0.24, 13.0, 13.1, 13.1], "log10_prefactor": 16.7}]}]}, "competing_reactions": {"fastest_steps_of_each_reactant_and_ligand": {"NiCp2*": [{"step": "NiCp2* → Ni(Cp)* + (Cp)*", "note": "Its top isn't a converged saddle, but is held where a learned potential's was.", "rev-vdW-DF2": [-1.81, 0.5, 7.1, 7.9, 8.4], "r²SCAN+rVV10": [-1.78, 0.47, 7.4, 8.1, 8.7], "optB88-vdW": [-1.85, 0.55, 6.5, 7.4, 8.0], "RPBE": [-1.52, 0.67, 5.3, 6.4, 7.2], "log10_prefactor": 12.2}, {"step": "NiCp2* → Ni(cyclo[CCHCHCHCH])(Cp)* + H*", "values": "as above"}, {"step": "NiCp2* + H* → Ni(Cp)* + CpH*", "note": "Its top isn't a converged saddle, but is held where a learned potential's was.", "rev-vdW-DF2": [-1.16, 5.4, 6.5, 7.3], "r²SCAN+rVV10": [-1.06, 0.61, 6.2, 7.2, 7.9], "optB88-vdW": [-1.27, 0.73, 4.9, 6.2, 7.0], "RPBE": [-1.0, 0.9, 3.1, 4.6, 5.7], "log10_prefactor": 12.5}, {"step": "NiCp2* → NiCp2(g)", "rev-vdW-DF2": [1.74, 1.74, -1.2, 2.0, 4.2], "r²SCAN+rVV10": [1.64, 1.64, 0.0, 2.9, 4.9], "optB88-vdW": [1.64, 1.64, -0.1, 2.9, 4.9], "RPBE": [-0.05, 0.0, 13.0, 13.1, 13.1], "log10_prefactor": 17.3}], "HI*": [{"step": "HI* → H* + I*, with no saddle by assumption", "note": "Many starts of HI* fell apart as they relaxed on the learned potential PET-MAD, so the simulation lets it split and rejoin with no saddle, beside any path that has one. DFT didn't test that.", "reaction_energy_eV": {"rev-vdW-DF2": -1.99, "r²SCAN+rVV10": -2.26, "optB88-vdW": -1.96, "RPBE": -1.89}}, {"step": "HI* → HI(g)", "rev-vdW-DF2": [0.61, 0.61, 8.7, 9.7, 10.4], "r²SCAN+rVV10": [0.66, 0.66, 8.1, 9.2, 10.0], "optB88-vdW": [0.59, 0.59, 8.9, 9.8, 10.5], "RPBE": [-0.05, 0.0, 13.0, 13.1, 13.1], "log10_prefactor": 15.0}], "H2*": [{"step": "H2* → 2 H*", "rev-vdW-DF2": [-0.82, 0.07, 13.0, 13.1, 13.1], "r²SCAN+rVV10": [-0.85, 0.07, 13.0, 13.1, 13.1], "optB88-vdW": [-0.79, 0.1, 12.8, 12.9, 12.9], "RPBE": [-0.76, 0.09, 12.9, 13.0, 13.0], "bonds_at_the_saddle": "H–H 1.13 Å", "log10_prefactor": 13.7}, {"step": "H2* → H2(g)", "values": "as above"}], "(Cp)*": [{"step": "(Cp)* → CHCHCHCHCH*", "values": "as above"}, {"step": "(Cp)* → cyclo[CCHCHCHCH]* + H*", "rev-vdW-DF2": [0.67, 1.19, 2.2, 4.2, 5.6], "r²SCAN+rVV10": [1.25, 1.6, 3.7, 5.1], "optB88-vdW": [0.72, 1.24, 1.6, 3.7, 5.2], "RPBE": [0.74, 1.28, 1.2, 3.4, 4.9], "bonds_at_the_saddle": "C–H 1.89 Å", "log10_prefactor": 14.7}]}, "the_precursor_alone": {"about": "One dose and purge of the precursor on the clean face at 400 °C, in rev-vdW-DF2's simulation.", "gases_given_off_less_taken_up_per_nm2": {"H2(g)": 4.8, "NiCp2(g)": -1.7, "C2H2(g)": 0.012}, "left_on_each_nm2": {"CCHCHC*": 1.9, "CCHCCHC*": 0.88, "CCHC*": 0.85, "CHCCHC*": 0.72}, "one_of_its_routes": "NiCp2(g) → Ni(s) + 2 CCHCCHC* + 3 H2(g)", "steps": [{"step": "NiCp2(g) → NiCp2*", "values": "as above"}, {"step": "NiCp2* → Ni(Cp)* + (Cp)*", "values": "as above"}, {"step": "Ni(Cp)* → Ni* + (Cp)*", "values": "as above"}, {"step": "(Cp)* → CHCHCHCHCH*", "times": "2", "values": "as above"}, {"step": "CHCHCHCHCH* → CHCHCCHCH* + H*", "times": "2", "values": "as above"}, {"step": "CHCHCCHCH* → CHCHCCHC* + H*", "times": "2", "values": "as above"}, {"step": "CHCHCCHC* → CCHCCHC* + H*", "times": "2", "values": "as above"}, {"step": "2 H* → H2*, with no saddle by assumption", "times": "3", "values": "as above"}, {"step": "H2* → H2(g)", "times": "3", "values": "as above"}, {"step": "Ni* → Ni(s)", "values": "as above"}]}, "by_thermodynamics": {"about": "Each reactant's most favourable overall reaction by itself or with the film, whatever its rate, among the calculated solids and this network's gases, by rev-vdW-DF2's free energy at 300 °C.", "NiCp2": {"reaction": "NiCp2(g) → Ni(s) + 15/2 C(s) + 5/2 CH4(g)", "electronic energy, and free energy at 200, 300 and 400 °C with each gas at 1 bar, in eV": {"rev-vdW-DF2": [-5.53, -6.18, -6.31, -6.42], "r²SCAN+rVV10": [-5.37, -6.02, -6.15, -6.26], "optB88-vdW": [-5.64, -6.3, -6.43, -6.54], "RPBE": [-4.35, -5.0, -5.13, -5.24]}, "agreement": "The functionals agree on the sign at 300 °C, where they differ by up to 1.30 eV, or 22% of its mean size."}, "HI": {"reaction": "1/2 Ni(s) + HI(g) → 1/2 NiI2(s) + 1/2 H2(g)", "electronic energy, and free energy at 200, 300 and 400 °C with each gas at 1 bar, in eV": {"rev-vdW-DF2": [-0.57, -0.11, -0.03, 0.06], "r²SCAN+rVV10": [-0.88, -0.43, -0.34, -0.26], "optB88-vdW": [-0.7, -0.25, -0.16, -0.08], "RPBE": [-0.14, 0.31, 0.4, 0.48]}, "agreement": "The functionals disagree on the sign at 300 °C, where they differ by up to 0.74 eV, or 318% of its mean size."}, "H2": "none"}, "decomposition_in_the_gas": {"method": "Single points in Gaussian bases in our DFT code, on PBE0-D3(BJ) structures, for the single steps that a search with the learned potential OrbMol-v2 found likeliest. Saddles have transition-state theory's rates, and bonds that break without one a ceiling, from rejoining at every collision. The rates are for 10 Pa of the vapour in 100 Pa of N2, and are forward ones alone, so less is lost where the products rejoin. Surfaces, chains and routes of several steps aren't counted, and can be far faster. Against 5 measured rates of silanes' and aluminium alkyls' eliminations at high pressure, the rates were off by a mean factor of 18.1 in ωB97M-V, 19.8 in PBE0-D3(BJ) and 86.0 in r²SCAN-D4. As free-energy barriers, in ωB97M-V, 8 differences between them of over 0.2 eV (0.68 on average) were 29% off, and 100% had the right sign. So ωB97M-V missed our pass mark (tenfold, with differences under 50% off and 85% right in sign). No transition metal's rate was checked, nor the slowing at low pressure. These rates aren't in the simulation.", "NiCp2": {"fastest_at_400_°C": "NiCp2 → NiCp + Cp", "doubts": ["Some of these results are doubtful; see the notes after them."], "log10 of a ceiling on the calculated channels' forward rate per second at 200, 300 and 400 °C": {"ωB97M-V": [-16.3, -10.0, -5.5], "PBE0-D3(BJ)": [-17.3, -10.8, -6.2], "r²SCAN-D4": [-20.6, -13.5, -8.5], "ωB97M(2)": [-19.8, -12.8, -7.9], "CCSD(T)": [-20.6, -13.5, -8.5]}, "notes_on_the_results": {"doubts": ["ωB97M-V's energy of NiCp2 → NiCp + Cp is 38 kJ/mol below CCSD(T)'s 390 (both electronic), so the main value is unsure."]}}, "HI": {"fastest_at_400_°C": "HI → H + I", "log10 of a ceiling on the calculated channels' forward rate per second at 200, 300 and 400 °C": {"ωB97M-V": [-24.1, -18.8, -15.0], "PBE0-D3(BJ)": [-24.3, -18.9, -15.1], "r²SCAN-D4": [-24.6, -19.2, -15.3], "ωB97M(2)": [-24.9, -19.4, -15.6], "CCSD(T)": [-25.1, -19.6, -15.7]}}, "H2": {"fastest_at_400_°C": "H2 → 2 H", "log10 of a ceiling on the calculated channels' forward rate per second at 200, 300 and 400 °C": {"ωB97M-V": [-39.8, -31.6, -25.8], "PBE0-D3(BJ)": [-38.0, -30.1, -24.5], "r²SCAN-D4": [-39.4, -31.3, -25.6], "ωB97M(2)": [-39.8, -31.6, -25.8], "CCSD(T)": [-40.2, -31.9, -26.1]}}}}, "simulated_growth": {"about": "Simulated every 25 °C. Growth is the metal's atoms a nm² in the last cycle, and counts from 0.15. It's unlimited, as in chemical vapour deposition, if it's over 30 or if a dose of the precursor by itself still deposits over a quarter as much after 200 to 1,900 s of it, on the shared steps, which lack any traps or routes that this cycle's add. That deposit may then still be changing, by tenfold or more. What one reactant deposits otherwise is named at about that share, and etching is a net loss of the metal. Such rates assume an endless supply of gas. Self-limited growth needn't be saturated, since the cycle may clear the residues that stop a reactant by itself. A window is where growth is self-limited, the metal's share of the deposit is within 9 at.% of the film's, the precursor doesn't go on depositing with its residues, and no foreign solid is named. One is named only if it's favoured at the end of every dose (in unlimited growth, of the precursor's), among the elements and the incomplete set of compounds, nearly all binary, that were calculated. The face also has to hold over one atom a nm² of each of its foreign elements, even if only in whole ligands, so a solid may be favoured within a window too. Of several, the one that gains most for each of its atoms is named, though another may be more stable. All four functionals put every checked deposition from a halide, a carbonyl or RuO4 too far uphill, by about half of its enthalpy's mean size, so a lack of growth, or etching, may be false even where they agree.", "doubt": "The precursor's carbon has no sink in the model's main runs, so any that stays shuts the face, and limits the growth by assumption. A lack of deposition by the precursor alone, or a window's upper end, is therefore no sign that it's stable. In the other limit, if its carbon can also become graphite with no barrier, which may be too easy, the precursor alone first goes on depositing at 275 °C in rev-vdW-DF2. Only bare C atoms and chains become graphite, so any other fragments can jam the face, and delay that by over 100 K. Whether rev-vdW-DF2 has a window rests on which adsorbates are assumed to crowd each other.", "rev-vdW-DF2": {"outcomes": {"50 to 75 °C": "self-limited growth, with solid C favoured", "100 to 175 °C": "no growth of Ni, with solid C favoured", "200 to 250 °C": "self-limited growth, with solid C favoured", "275 to 375 °C": "self-limited growth", "400 to 650 °C": "etching"}, "°C": [100, 150, 200, 250, 300, 350, 400], "Ni in a cycle": [0.13, 0.062, 0.22, 1.4, 1.6, 1.1, -0.91], "Ni from the precursor alone, with no sink for its carbon": [0, 0, 0, 0, 0, 0, 0], "Ni from the precursor alone, if its residues can form solids, and its carbon graphite, with no barrier": [0, 0, 0, 0, 2.0, 6.4, 100], "still_changing_in_the_last_cycle": "75 °C", "earlier_cycles_that_did_grow_where_the_last_doesn't,_if_ten_or_more": {"100 °C": 53}, "C left in broken ligands by its first dose": [15, 16, 16, 17, 17, 17, 17]}, "r²SCAN+rVV10": {"outcomes": {"50 °C": "self-limited growth, with solid NiI2 favoured", "75 to 100 °C": "self-limited growth", "125 °C": "self-limited growth, with solid C favoured", "150 °C": "self-limited growth", "175 to 225 °C": "self-limited growth, with solid C favoured", "250 to 375 °C": "self-limited growth", "400 to 650 °C": "etching"}, "°C": [100, 150, 200, 250, 300, 350, 400], "Ni in a cycle": [0.47, 1.7, 1.7, 1.6, -1.6], "Ni from the precursor alone, with no sink for its carbon": [0.0055, 0, 0, 0, 0, 0, 0], "Ni from the precursor alone, if its residues can form solids, and its carbon graphite, with no barrier": [0.0056, 0, 0, 1.1, 3.1, 33, 460], "C left in broken ligands by its first dose": [13, 16, 17, 17, 17, 17, 17]}, "optB88-vdW": {"outcomes": {"50 to 150 °C": "no growth of Ni, with solid C favoured", "175 to 250 °C": "self-limited growth, with solid C favoured", "275 to 300 °C": "self-limited growth", "325 °C": "no growth of Ni", "350 to 650 °C": "etching"}, "°C": [100, 150, 200, 250, 300, 350, 400], "Ni in a cycle": [0.12, 0.11, 0.29, 0.7, 0.97, -1.8, -11], "Ni from the precursor alone, with no sink for its carbon": [0, 0, 0, 0, 0, 0, 0], "Ni from the precursor alone, if its residues can form solids, and its carbon graphite, with no barrier": [0, 0, 0, 0, 1.9, 6.5, 92], "earlier_cycles_that_did_grow_where_the_last_doesn't,_if_ten_or_more": {"150 °C": 11}, "C left in broken ligands by its first dose": [14, 16, 16, 16, 16, 17, 17], "at_150_°C_where_the_cycles_give_no_growth": {"left_on_each_nm2": {"I*": 4.9, "CCHCHC*": 2.8, "CCHCCHC*": 0.25}}}, "RPBE": {"outcomes": {"50 to 150 °C": "no growth of Ni", "175 to 650 °C": "etching"}, "°C": [100, 150, 200, 250, 300, 350, 400], "Ni in a cycle": [0, -0.036, -2.1, -47, -350, -1000, -2100], "Ni from the precursor alone, with no sink for its carbon": [0, 0, 0, 0, 0, 0, 0], "Ni from the precursor alone, if its residues can form solids, and its carbon graphite, with no barrier": [0, 0, 0, 0, 0, 0, 0], "C left in broken ligands by its first dose": [0, 0, 0, 0, 0, 0, 0], "at_150_°C_where_the_cycles_give_no_growth": {"left_on_each_nm2": {"I*": 4.7}}}, "rev-vdW-DF2, if every adsorbate crowds every other": {"50 to 125 °C": "no growth of Ni", "150 °C": "no growth of Ni, with solid C favoured", "175 to 325 °C": "no growth of Ni", "350 to 650 °C": "etching"}, "rev-vdW-DF2, if a metal atom can join or leave the film with one halogen, as at a kink": {"50 to 75 °C": "self-limited growth, with solid C favoured", "100 to 175 °C": "no growth of Ni, with solid C favoured", "200 to 250 °C": "self-limited growth, with solid C favoured", "275 to 375 °C": "self-limited growth", "400 to 650 °C": "etching"}}, "one_simulated_cycle": {"about": "Cycle 3 of rev-vdW-DF2's simulation at 325 °C, on each nm². Only the largest amounts are given.", "doses": [{"dose": "NiCp2", "gases_given_off_less_taken_up": {"H2(g)": 4.7, "NiCp2(g)": -1.7, "CpH(g)": 0.0071}, "left_after_its_purge": {"I*": 4.7, "CCHCHC*": 1.3, "CHCCHC*": 1.2, "CCHCCHC*": 0.91, "CCHC*": 0.79}}, {"dose": "HI", "gases_given_off_less_taken_up": {"HI(g)": -93000, "H2(g)": 46000, "I2(g)": 46000, "I(g)": 1.9, "NiI2(g)": 0.28, "CpH(g)": 0.048}, "left_after_its_purge": {"I*": 4.8, "CCHCHC*": 2.1, "CHCCHC*": 0.87, "CCHCCHC*": 0.75, "CCHC*": 0.4}}, {"dose": "H2", "gases_given_off_less_taken_up": {"H2(g)": -18, "CH4(g)": 5.7, "C2H4(g)": 4.8, "CpH(g)": 0.32, "HI(g)": 0.04}, "left_after_its_purge": {"I*": 4.7}}]}, "simulated_window_up_to_400_°C": {"rev-vdW-DF2": "275 to 375 °C", "r²SCAN+rVV10": "75 to 100, 150 and 250 to 375 °C", "optB88-vdW": "275 to 300 °C", "RPBE": "none", "agreement": "The functionals disagree on whether there is one.", "rev-vdW-DF2, if every adsorbate crowds every other": "none", "rev-vdW-DF2, if a metal atom can join or leave the film with one halogen, as at a kink": "275 to 375 °C", "what the precursor's own deposition leaves of each window if its carbon can also become graphite with no barrier": {"rev-vdW-DF2": "none", "r²SCAN+rVV10": "75 to 100 and 150 °C", "optB88-vdW": "none"}, "caveat": "Within rev-vdW-DF2's window, a long dose of the precursor by itself favours solid C. It might go on decomposing on that solid, which the model can't show, so a real window may end far lower.", "solids_within_a_cycle": "At 325 °C rev-vdW-DF2 favours solid C after NiCp2, by 1.04 eV an atom; and C after HI, by 0.68 eV an atom. The model keeps such atoms on top, for another dose to remove, so a real film may be less pure, or that solid.", "self-limited growth, without the window's other conditions": {"rev-vdW-DF2": "50 to 75 and 200 to 375 °C", "r²SCAN+rVV10": "50 to 375 °C", "optB88-vdW": "175 to 300 °C", "RPBE": "none"}}}